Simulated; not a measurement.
{"formula": "LaAu4Ge", "space_group": "Cmcm", "property": "optical response and colour of a metal", "method": {"name": "r²SCAN", "program": "dft", "known_error": "In our tests on 21 metals, its reflectance near 633 nm missed the measured one by 4 percentage points in the median, but by 19 to 28 in copper, TiN and AuAl₂, and in an earlier test by 38 in VN."}, "notes": ["The spectrum is that of independent particles, without local fields or spin–orbit coupling. The free electrons' damping isn't calculated, but taken as 0.1 eV. The transitions between bands are smeared by 0.1 eV, and their lifetimes, which would smooth peaks and dips, are left out.", "A reflectance is a flat surface's at normal incidence, and the colour is that of its mirror reflection in daylight. They and ε are means over polarisations. The film is free-standing and has that mean ε, and the sunlight is AM1.5G. The sphere is far smaller than the wavelength, and a value for a range is a mean over photon energy.", "r²SCAN puts the filled d bands of Au too high, so any transitions from them begin too low, in a true metal by some tenths of an eV. r²SCAN misplaces the f levels of La, so the transitions from or to them are unreliable.", "The lowest plasmon is taken as the first energy at which ε₁ rises through zero with an ε₂ under 2, or under 5 if that zero is sharp. The strongest peak of energy loss can lie far higher. Over 8 eV ε₁ often grazes zero, so the plasmon can be many eV wide, and another zero could have counted. Its energy hasn't been tested against measurement."], "structure": {"cell": {"a": 4.369, "b": 16.371, "c": 6.948}, "sites": [["La", "4c", 0, 0.3835, 0.25], ["Au", "4a", 0, 0, 0], ["Au", "4c", 0, 0.5687, 0.25], ["Au", "8f", 0, 0.1721, 0.0525], ["Ge", "4c", 0, 0.7374, 0.25]], "relaxed_in": "r²SCAN", "starting_structure": "a calculated one from the Alexandria database"}, "values": {"unscreened_plasma_energy_of_free_electrons_eV": 4.1, "least_unscreened_plasma_energy_over_polarisations_eV": 2.98, "polarisation_of_plasmon_and_onset": "along a", "lowest_plasmon_eV": 11.97, "interband_onset_eV": null, "reflectance_percent": {"450 nm": 49, "550 nm": 57, "633 nm": 58, "650 nm": 58}, "permittivity_at_633_nm": {"ε1": -4.8, "ε2": 19}, "interband_ε2": {"0.5 eV": 87, "0.75 eV": 60, "1 eV": 38, "1.25 eV": 27, "1.5 eV": 21, "2 eV": 19, "3 eV": 9.9, "5 eV": 8.3}, "plasmonic_quality_−ε1/ε2_at_633_nm": 0.25, "colour_CIELAB": {"L*": 80, "a*": -1, "b*": 7, "C*": 7}, "sunlight_absorbed_by_an_opaque_piece_percent": 38, "daylight_through_a_10_nm_film_percent": 28, "width_of_hyperbolic_range_eV": 0.0, "absorption_of_a_small_sphere_in_water_um2_per_um3": {"400 to 700 nm": 21, "700 to 1350 nm": 5.4}, "mean_interband_ε2_from_800_to_2500_nm": 44}, "ground_state": {"method": "r²SCAN", "program": "dft", "energy_above_hull_meV_per_atom": 96, "magnetic_order": "none"}, "notes_on_the_results": {"notes": ["The free electrons' plasma energy is 4.10 eV (4.8 along a, 3.0 along b and 4.3 along c). The plasmon is given for light polarised along a, where the crystal conducts best. That polarisation's ε₁ first rises through zero at 2.50 eV, but with an ε₂ of 12 that is too damped to count as a plasmon. The lowest zero that is sharp, or has little loss, is the plasmon at 11.97 eV.", "For light polarised along a, the ε₂ of the transitions between bands is already over 1 at 0.3 eV, the lowest energy that is looked at, so no onset is given. A clear window, in which it stays under 1 just above the plasmon, is looked for only where the plasmon lies under 5 eV.", "At 633 nm, depending on the polarisation, it reflects 55% along a, 60% along b and 60% along c, a contrast of 5 points.", "The absorption of a small sphere of it in water has no strong, clear peak between 0.5 and 5 eV, but rises to 58 μm² per μm³ by 5 eV. The sphere's plasmon needs ε₁ near −3.5 and a small ε₂.", "From 3.08 eV to 5.23 eV, ε₁ is negative for one polarisation and positive for another, and that is the widest of several such stretches. But to count as hyperbolic it has to be larger in size than ε₂ in both, and no such range is 0.05 eV wide. Within that stretch it comes nearest at 4.84 eV, where ε is −1.3 + 7.4i along a, −0.88 + 9.8i along b and 1.5 + 8.6i along c."]}, "run_times": {"this_property": ["r²SCAN single point with independent-particle optics (12 atoms, 320 k-points, 80-point k-mesh for the optics, 197 bands, k·p interpolation between the k-points): 88 s on 4 vCPUs (AMD EPYC)."]}}